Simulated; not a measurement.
{"formula": "Mn2Pd6Cu", "space_group": "P4_2/mnm", "property": "orbital make-up of the electronic states", "method": {"name": "r²SCAN, with Löwdin's projections of the states", "program": "our DFT code", "known_error": "In our tests on 61 crystals, our DFT code and VASP agreed within 0.05 eV on a centre and 1 point on a share nine times in ten, but another choice of orbitals often changes a share by 10 to 60% of itself, and typically moves a centre by 0.1 eV, or by 0.3 for an early metal's d and 0.7 for a metal's p."}, "notes": ["Our DFT code projects the states on free atoms' orbitals, made orthogonal by Löwdin's method, and our own script averages over energy, so counts and shares are approximate.", "A shell's centre is the mean energy of the middle 80% of its filled states, over all its element's atoms, and its marks are the means around their 10% and 90% points. Its count includes its share of the bonds, so a formally empty shell has one too.", "Energies are from the Fermi level, and states are counted down to −12 eV. A shell may have gaps between its marks, so its centre is a mean and needn't be a level. Weight in a distant band can pull a mark far out, and the centre too.", "Densities of states are of both spins, and are converged to about 5%, except beside narrow peaks and in dips. Those at the Fermi level are averaged over about 0.1 eV, so beside a steep edge they take in its tail.", "The rest of the states lies in shells that aren't named, such as most elements' outer s, or in no orbital, as between the atoms. Most metals' empty p shells aren't projected on, so their neighbours' counts and shares take in part of that weight.", "The remaining notes are on the crystal's structure and ground state.", "A non-collinear magnetic order, of which none was calculated, may be lower.", "r²SCAN can give a metal moments that are too large, or that the real one lacks, and can choose the wrong order."], "structure": {"cell": {"a": 8.086, "c": 3.992}, "sites": [["Mn", "4f", 0.3182, 0.3182, 0], ["Pd", "4g", 0.3539, 0.6461, 0], ["Pd", "8i", 0.0121, 0.6728, 0], ["Cu", "2a", 0, 0, 0]], "relaxed_in": "r²SCAN", "starting_structure": "a calculated one from the Alexandria database"}, "values": {"filled_shells": {"Mn 3d": {"electrons_per_atom": 5.4, "centre_eV": -2.99, "lower_mark_eV": -4.7, "upper_mark_eV": -1.1}, "Pd 4d": {"electrons_per_atom": 9.4, "centre_eV": -2.65, "lower_mark_eV": -4.6, "upper_mark_eV": -0.7}, "Cu 3d": {"electrons_per_atom": 9.8, "centre_eV": -2.29, "lower_mark_eV": -3.9, "upper_mark_eV": -1.0}}, "states_at_the_fermi_level_per_eV_per_atom": 0.32, "mean_states_per_eV_per_atom_in_ranges_from_the_fermi_level": {"−1.5 to 0 eV": 1.48, "−0.3 to 0 eV": 0.57, "0 to 0.3 eV": 0.25, "0 to 1.5 eV": 0.33}, "shares_at_the_fermi_level_percent": {"Pd 4d": 64, "Mn 3d": 7, "Cu 3d": 3, "the rest": 26}, "states_at_the_fermi_level_per_eV_per_atom_of_its_element": {"Mn 3d": 0.11, "Pd 4d": 0.3, "Cu 3d": 0.09}}, "ground_state": {"method": "r²SCAN", "program": "our DFT code", "energy_above_hull_meV_per_atom": 3, "magnetic_order": "antiferromagnetic"}, "notes_on_the_results": {"notes": ["Within 1.5 eV of the Fermi level the density of states, per eV and atom and averaged over about 0.1 eV, is highest (2.24) at the lower end of that range. Within 1.5 eV of the Fermi level it is lowest (0.25) at +0.15 eV."]}, "run_times": {"this_property": ["Our DFT code, r²SCAN single point with density of states (18 atoms, 225 k-points, 1,088-point k-mesh for the density of states, spin-polarised): 1.7 min on 16 vCPUs (AMD EPYC)."]}}